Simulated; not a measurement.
{"formula": "Ni5InAl4", "space_group": "P4/mmm", "property": "electric field gradients and quadrupole couplings", "method": {"name": "r²SCAN", "program": "our DFT code", "known_error": "In our tests on 74 crystals, 83 quadrupole couplings of various elements lay typically 10% from the measured ones, and within 25% four times in five, though small ones can be far off."}, "notes": ["The gradients are for atoms at rest. Vzz is the tensor's principal value of largest size. A coupling is the size of eQVzz/h, for the isotope's tabulated quadrupole moment Q (Stone, IAEA, INDC(NDS)-0833, 2021). A site's number counts its element's sites in the structure's order.", "Spin–orbit coupling is left out, which can move the gradients at and beside In. In our tests it moved some heavy elements' by next to nothing, and Bi's in Bi₂Se₃ by over half."], "caution": "Some of these results are doubtful; see the notes after them.", "structure": {"cell": {"a": 2.898, "c": 14.777}, "sites": [["Ni", "1a", 0, 0, 0], ["Ni", "2g", 0, 0, 0.1908], ["Ni", "2g", 0, 0, 0.3781], ["In", "1d", 0.5, 0.5, 0.5], ["Al", "2h", 0.5, 0.5, 0.0954], ["Al", "2h", 0.5, 0.5, 0.2869]], "relaxed_in": "r²SCAN", "starting_structure": "a calculated one from the Alexandria database"}, "values": {"sites": {"Ni1": {"Vzz_1e21_V_per_m2": -0.37, "asymmetry": 0.0, "isotope": "61Ni", "quadrupole_coupling_size_MHz": 1.44, "highest_NQR_line_MHz": 0.722}, "Ni2": {"Vzz_1e21_V_per_m2": -0.32, "asymmetry": 0.0, "isotope": "61Ni", "quadrupole_coupling_size_MHz": 1.26, "highest_NQR_line_MHz": 0.63}, "Ni3": {"Vzz_1e21_V_per_m2": 0.27, "asymmetry": 0.0, "isotope": "61Ni", "quadrupole_coupling_size_MHz": 1.04, "highest_NQR_line_MHz": 0.52}, "In": {"Vzz_1e21_V_per_m2": -3.69, "asymmetry": 0.0, "isotope": "115In", "quadrupole_coupling_size_MHz": 68.9, "highest_NQR_line_MHz": 11.5}, "Al1": {"Vzz_1e21_V_per_m2": -0.1, "asymmetry": 0.0, "Vzz_axis": "along c", "isotope": "27Al", "quadrupole_coupling_size_MHz": 0.345, "highest_NQR_line_MHz": 0.103}, "Al2": {"Vzz_1e21_V_per_m2": 0.42, "asymmetry": 0.0, "Vzz_axis": "along c", "isotope": "27Al", "quadrupole_coupling_size_MHz": 1.5, "highest_NQR_line_MHz": 0.449}}}, "ground_state": {"method": "r²SCAN", "program": "our DFT code", "energy_above_hull_meV_per_atom": 28, "magnetic_order": "none"}, "notes_on_the_results": {"notes": ["By Löwdin's projections, Al1's p orbital along the axis of Vzz holds 0.82 electrons, and the two across it 0.82 each on average; Al2's p orbital along the axis of Vzz holds 0.81 electrons, and the two across it 0.83 each on average. These counts move charge from anions to cations, so they compare only between sites with like neighbours, and to about 0.03 electron. In our tests an imbalance of under 0.2 electron followed the gradient poorly.", "The gradient at Ni1, Ni2 and Ni3 is less sure than the known error says. In our repeats of gradients over 0.3 × 10²¹ V/m² that passed our other checks, our DFT code's and VASP's sizes differed by over a quarter at 17 of 48 sites of Ni and 12 of 44 of Ir, against 4% of all others.", "At Ni1, Ni2, Ni3 and In, a coarser mesh of k-points may change the gradient by up to a quarter, or by 0.04 × 10²¹ V/m² where it is small."]}, "run_times": {"this_property": ["Our DFT code, r²SCAN single point with electric field gradients (10 atoms, 3,136 k-points): 28 s on 16 vCPUs (AMD EPYC).", "Our DFT code, r²SCAN single point with electric field gradients (10 atoms, 1,452 k-points): 35 s on 4 vCPUs (AMD EPYC).", "Our DFT code, r²SCAN single point (10 atoms, 864 k-points): 35 s on 4 vCPUs (Intel Xeon).", "Together these used 12 vCPU-minutes."]}}